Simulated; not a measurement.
{"formula": "Pt2MnIn", "space_group": "Pmmn", "property": "relaxed structure and formation energy", "method": {"name": "r²SCAN", "program": "our DFT code", "known_error": "On magnetic metals in our tests, it missed measured formation enthalpies by 0.08 eV per atom and volumes by 2% on average. Its competing phases and elements may have used any of our builds. Put on one zero, their energies agreed within 0.13 meV per atom in nine of ten, but about one magnetic run in fifty ended in another state."}, "notes": ["A learned potential took the relaxation's first steps, and DFT finished it. No distortion of lower symmetry was looked for, except any that an order of spins or orbitals brings, so the crystal may be unstable against one.", "The values with spin–orbit coupling rest on a further run, with no atom moved and the spins started along c. All the others leave it out. In our tests on six compounds, our DFT code and VASP differed by 0.01 eV per atom on average in the coupling's effect on the formation energy.", "The hull is built from a list of measured and predicted phases of these elements, in the same method. Most of those were relaxed by a learned potential and then loosely by DFT, which in a few left the potential's cell as it was.", "In our tests the cohesive energies of 22 transition metals missed by 0.4 eV per atom on average, and a compound carries its elements' errors in proportion.", "The states at the Fermi level are averaged over about 0.1 eV.", "r²SCAN can give a metal moments that are too large, or that the real one lacks, and can choose the wrong order."], "caution": "Some of these results are doubtful; see the notes after them.", "values": {"formation_energy_eV_per_atom": -0.623, "energy_above_hull_meV_per_atom": 70, "cohesive_energy_eV_per_atom": 4.87, "band_gap_eV": 0.0, "states_at_fermi_level_per_eV_per_atom": 0.25, "unenhanced_sommerfeld_coefficient_mJ_per_K2_per_mol_of_atoms": 0.58, "density_g_per_cm3": 14.28, "volume_Å3_per_atom": 16.28, "magnetic_order": "antiferromagnetic", "kind_of_order_is_decided_in_this_method": false, "net_moment_μB_per_formula_unit": 0.0, "formation_energy_with_spin_orbit_eV_per_atom": -0.588, "band_gap_with_spin_orbit_eV": 0.0, "states_at_fermi_level_with_spin_orbit_per_eV_per_atom": 0.26, "dimensions_of_bonding": 3, "is_polar": false, "nearest_neighbours_Å": {"Pt–Mn": 2.75, "Pt–In": 2.79}, "neighbours": {"Pt": "4 Mn (1 at 2.75, 2 at 2.78 and 1 at 2.85 Å), 4 In (3 at 2.79 and 1 at 2.80 Å) and 4 Pt (2 at 2.90 and 2 at 3.08 Å) [anticuboctahedron]", "Mn": "8 Pt (2 at 2.75, 4 at 2.78 and 2 at 2.85 Å) and 4 In (2 at 2.90 and 2 at 3.11 Å) [anticuboctahedron]", "In": "8 Pt (6 at 2.79 and 2 at 2.80 Å) and 4 Mn (2 at 2.90 and 2 at 3.11 Å) [anticuboctahedron]"}, "lowest_mixture_of_other_formulas": [{"formula": "PtIn", "space_group": "P6_3/mmc", "share_of_atoms": 0.5, "formation_energy_eV_per_atom": -0.626, "structure_is_from": "OQMD"}, {"formula": "MnPt", "space_group": "P4/mmm", "share_of_atoms": 0.5, "formation_energy_eV_per_atom": -0.76, "structure_is_from": "the Materials Project"}], "energy_above_that_mixture_meV_per_atom": 70}, "structure": {"origin_choice": 2, "cell": {"a": 4.698, "b": 5.792, "c": 4.787}, "sites": [["Pt", "4e", 0.25, 0.5001, 0.2079], ["Mn", "2a", 0.25, 0.25, 0.7203], ["In", "2b", 0.25, 0.75, 0.7061]], "relaxed_in": "r²SCAN", "before_relaxation": {"source": "a calculated one from the Alexandria database", "space_group": "Pmmn", "origin_choice": 2, "cell": {"a": 4.694, "b": 5.788, "c": 4.842}, "sites": [["Pt", "4e", 0.25, 0.5, 0.1932], ["Mn", "2a", 0.25, 0.25, 0.7062], ["In", "2b", 0.25, 0.75, 0.6894]]}}, "notes_on_the_results": {"notes": ["The formation energy is relative to fcc Pt, antiferromagnetic δ-Mn (lower in r²SCAN than its usual form) and tetragonal In.", "Another structure of this formula, one built by analogy with a form of Pd₂MnIn, in space group Fm-3m, lies 34 meV per atom above the crystal.", "The magnetic order is undecided, since the lowest states are too close to rank with confidence.", "Its electrons could fill whole bands, but these overlap the next by at least 1.94 eV."]}, "run_times": {"relaxation_and_ground_state": ["The learned potential PET-OMat, first guess at the structure, which DFT may not use (8 atoms): 6 s on 4 vCPUs (AMD EPYC).", "Our DFT code, r²SCAN single point, 7 runs (8 atoms, spin-polarised): from 14 s (72 k-points) to 43 s (384 k-points, light settings) on 4 vCPUs (Intel Xeon), summing to 3.7 min.", "Our DFT code, r²SCAN single point, 12 runs (spin-polarised): from 10 s (16 atoms, 160 k-points, light settings) to 60 s (16 atoms, 432 k-points) on 16 vCPUs (Intel Xeon), summing to 5.0 min.", "Our DFT code, r²SCAN relaxation, 4 runs (spin-polarised): from 11 s (8 atoms, 300 k-points, 5 steps) to 45 s (16 atoms, 144 k-points, 5 steps) on 16 vCPUs (Intel Xeon), summing to 2.1 min.", "Our DFT code, r²SCAN single point with band energies (16 atoms, 432 k-points, bands at 258 k-points, spin-polarised): 2.1 min on 16 vCPUs (Intel Xeon).", "Our DFT code, r²SCAN single point with density of states (16 atoms, 75 k-points, 600-point k-mesh for the density of states, spin-polarised): 36 s on 16 vCPUs (Intel Xeon).", "Our DFT code, r²SCAN+SOC single point with density of states (16 atoms, 75 k-points, 600-point k-mesh for the density of states): 3.9 min on 16 vCPUs (Intel Xeon).", "Together these used 3.9 vCPU-hours."]}}